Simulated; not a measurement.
{"formula": "Ag9AlS6", "space_group": "P1", "property": "band gap", "method": {"name": "HSE06, without phonons or spin–orbit coupling, but for the values that name the coupling", "program": "dft", "known_error": "In our tests on 80 compounds of Cu or Ag, HSE06 missed the measured gap by 0.35 eV on average, and was usually too narrow."}, "notes": ["HSE06's band edges were sought on its k-mesh, at points where the ground state's bands lie at or near their edges, and where its own levels pointed to a narrower gap. So a place that symmetry doesn't fix is usually taken from those bands, and is only rough.", "Coordinates of k are in the reciprocal axes of the conventional cell."], "caution": "The crystal's structure or ground state is in some doubt; see the notes after the results.", "structure": {"cell": {"a": 7.706, "b": 7.653, "c": 7.661, "alpha": 59.17, "beta": 59.29, "gamma": 59.47}, "sites": [["Ag", "1a", 0, 0, 0], ["Ag", "1a", 0.0409, 0.5417, 0.2891], ["Ag", "1a", 0.0156, 0.9469, 0.4994], ["Ag", "1a", -0.0397, 0.4622, 0.7285], ["Ag", "1a", 0.2572, 0.1721, 0.0219], ["Ag", "1a", 0.4985, 0.5232, 0.9798], ["Ag", "1a", 0.3839, 0.5429, 0.5473], ["Ag", "1a", 0.6576, 0.8262, 0.9453], ["Ag", "1a", 0.8025, 0.3699, 0.2205], ["Al", "1a", 0.4961, 0.0123, 0.4496], ["S", "1a", 0.1361, 0.144, 0.5786], ["S", "1a", 0.2686, 0.7735, 0.1964], ["S", "1a", 0.601, 0.1223, 0.0885], ["S", "1a", 0.6101, 0.1422, 0.5645], ["S", "1a", 0.6387, 0.6508, 0.5661], ["S", "1a", 1.0465, 0.5757, 0.9243]], "relaxed_in": "r²SCAN", "starting_structure": "a calculated one from the Materials Project"}, "values": {"band_gap_eV": 0.99, "gap_type": "indirect, but nearly direct", "valence_top_at": "near k = (0.04, −0.03, 0)", "conduction_bottom_at": "Γ", "least_direct_gap_eV": 1.01, "least_direct_gap_at": "Γ", "band_gap_with_spin_orbit_eV": 0.96}, "ground_state": {"method": "r²SCAN", "program": "dft", "energy_above_hull_meV_per_atom": 1, "band_gap_eV": 0.47, "magnetic_order": "none"}, "notes_on_the_results": {"notes": ["At their nearest, the two edges' k-points lie 0.06 Å⁻¹ apart.", "The gap with spin–orbit coupling is HSE06's, less the 0.03 eV that the coupling takes from the gap in r²SCAN on this structure.", "The remaining notes are on the crystal's structure and ground state.", "The crystal's relaxation moved far from the starting structure."]}, "run_times": {"this_property": ["HSE06 single point with band energies (16 atoms, 60 k-points, bands at 7 k-points): 45 s on 32 vCPUs (AMD EPYC).", "HSE06 single point (16 atoms, 60 k-points): 39 s on 32 vCPUs (Intel Xeon).", "r²SCAN+SOC single point with band energies (16 atoms, 48 k-points, with a search for the band edges over many further k-points): 1.7 min on 16 vCPUs (AMD EPYC).", "Together these used 73 vCPU-minutes.", "Of these, the runs added for a study of the band edges with spin–orbit coupling (methods run: r²SCAN+SOC) used 28 vCPU-minutes.", "A calculation may also rest on runs that weren't added for it."]}}